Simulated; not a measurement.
{"formula": "CaMoO4", "space_group": "I4_1/a", "property": "an insulator's quasiparticle gap, as photoemission measures it", "method": {"name": "G₀W₀, starting from the crystal as relaxed in r²SCAN", "program": "dft", "settings": {"start": "HSE06"}, "as_run": ["G₀W₀ from HSE06, by the DFT code, on the structure that r²SCAN relaxed in the DFT code, with the screening's full dependence on frequency and without spin–orbit coupling or phonons."], "by_quantity": ["band gap, least direct gap: G₀W₀ from HSE06"], "in_general": "One step of many-body perturbation theory corrects a starting functional's band edges for screened exchange and correlation. Excitons, phonons and spin–orbit coupling, which usually lower absorption edges, are left out. Started from r²SCAN it averaged 0.1 eV above 24 simple solids' measured gaps, and started from HSE06 0.3, scattering by 0.2. From r²SCAN, shallow filled d levels left gaps too narrow, by 1.4 eV in CuCl and 0.5 in ZnO, probably partly because our basis is incomplete. The DFT code calculates the quasiparticle levels. Our own scripts extrapolate them in plane waves and k-points, interpolate the corrections onto the crystal's denser bands, and for heavy atoms may estimate spin–orbit coupling from its effect in r²SCAN."}, "notes": ["G₀W₀ from HSE06, by the DFT code, on the structure that r²SCAN relaxed in the DFT code, with the screening's full dependence on frequency and without spin–orbit coupling or phonons."], "structure": {"origin_choice": 2, "cell": {"a": 5.226, "c": 11.383}, "sites": [["Ca", "4a", 0, 0.25, 0.125], ["Mo", "4b", 0, 0.25, 0.625], ["O", "16f", 0.1506, 0.0075, 0.7097]], "relaxed_in": "r²SCAN", "starting_structure": "a measured one from the Crystallography Open Database"}, "values": {"band_gap_by_G₀W₀_from_HSE06_in_eV": 6.07, "least_direct_gap_by_G₀W₀_from_HSE06_in_eV": 6.07, "excess_of_the_least_direct_gap_over_the_band_gap_by_G₀W₀_from_HSE06_in_eV": 0}, "notes_on_the_results": {"notes": ["Band gap by G₀W₀: 6.07 eV, direct, at Γ. Other k-points, in another valley or along a flat band, lie so near an edge in energy that whether the gap is direct is too close to tell. Taken at face value, the valence band is 0.04 eV lower at a point near k = (0, 0, 0.67) than at Γ. Here k is in the reciprocal axes of the conventional cell.", "In HSE06, G₀W₀'s two edge states lie 4.88 eV apart. With bare exact exchange in place of HSE06's exchange and correlation they would lie 14.1 eV apart, so screening takes back 8.1 eV. The quasiparticles' weights Z are 0.78 at the top and 0.82 at the bottom.", "Convergence: 32 k-points, with the screening and the empty bands cut off at 100 eV, give an unconverged 5.94 eV. Extrapolating the mesh, from 16 and 32 points, changes that by −0.01 eV. Extrapolating the basis, by runs with harder PAW files and cutoffs of up to 260 eV on a coarser mesh, from r²SCAN, and by a remainder that is fitted to higher cutoffs in small cells, changes it by +0.13 eV. The numerical error is about ±0.07 eV, mostly from the basis.", "Spin–orbit coupling changes r²SCAN's gap by under 0.02 eV."], "on_the_method": {"caveats": ["The numerical error is about ±0.07 eV, mostly from the basis."], "uncertainty_of_the_calculation": {"band gap": "0.07 eV"}}}, "run_times": {"this_calculation": ["G₀W₀@HSE06 quasiparticle energies with their ground state, 2 runs (12 atoms, 401 bands, 100 eV screening cutoff): 3.7 min (16 k-points) and 7.5 min (32 k-points) on 4 vCPUs (Intel Xeon).", "G₀W₀@r²SCAN quasiparticle energies with their ground state, 3 runs (12 atoms, 2×2×2 k-mesh): from 36 s (401 bands, 100 eV screening cutoff) to 3.5 min (796 bands, 165 eV screening cutoff) on 4 vCPUs (Intel Xeon), summing to 5.5 min.", "G₀W₀@r²SCAN quasiparticle energies with their ground state (12 atoms, 2×2×2 k-mesh, 1,528 bands, 260 eV screening cutoff): 4.6 min on 16 vCPUs (Intel Xeon).", "r²SCAN single point with band energies (12 atoms, 75 k-points, bands at 4 k-points): 4 s on 4 vCPUs (Intel Xeon).", "r²SCAN+SOC single point with band energies (12 atoms, 75 k-points, with a search for the band edges over many further k-points): 70 s on 16 vCPUs (Intel Xeon).", "Together these used 2.7 vCPU-hours."]}}